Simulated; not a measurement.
{"formula": "LaIn2Bi3", "space_group": "Cmmm", "property": "plasma frequency and Fermi velocity", "method": {"name": "r²SCAN+rVV10", "program": "The DFT code and BoltzTraP2 26.3.1", "known_error": "In our tests on 28 metals, its plasma frequencies missed the measured ones by 13% in the median and were mostly too high, most of all in the magnets Fe and FeSn, at 1.7 and 2.6 times the measured."}, "notes": ["BoltzTraP2 interpolated the bands from 4969 irreducible k-points. The sums over the Fermi surface are at 300 K, without spin–orbit coupling. The plasma frequency is Drude's, unscreened. All electrons are taken to have one mean free path λ, which isn't calculated. Correlations that make electrons heavier are left out."], "values": {"plasma_frequency_eV": 3.19, "rms_fermi_velocity_1e5_m_per_s": 5.49, "resistivity_times_mean_free_path_1e-16_ohm_m2": 28.8, "lowest_plasma_frequency_eV": 2.69, "highest_plasma_frequency_eV": 3.53, "resistivity_times_mean_free_path_along_best_axis_1e-16_ohm_m2": 23.8, "resistivity_times_mean_free_path_along_worst_axis_1e-16_ohm_m2": 36.5}, "structure": {"cell": {"a": 4.874, "b": 15.152, "c": 9.851}, "sites": [["La", "4i", 0, 0.3522, 0], ["In", "2a", 0, 0, 0], ["In", "2d", 0, 0, 0.5], ["In", "4j", 0, 0.3303, 0.5], ["Bi", "4l", 0, 0.5, 0.2597], ["Bi", "8n", 0, 0.1677, 0.2448]], "relaxed_in": "r²SCAN+rVV10", "starting_structure": "a calculated one from the Alexandria database"}, "ground_state": {"method": "r²SCAN+rVV10", "program": "dft", "energy_above_hull_meV_per_atom": 130, "magnetic_order": "none"}, "notes_on_the_results": {"notes": ["The plasma frequency is 3.53 eV along a, 3.30 along b and 2.69 along c, with a root mean square of 3.19. On their own k-mesh, these sums have 0.39 states per eV and atom at the Fermi level.", "The resistivity times λ is 23.8 × 10⁻¹⁶ Ω m² along a, 28.8 along b and 36.5 along c, with a harmonic mean of 28.8."]}, "run_times": {"this_property": ["r²SCAN+rVV10 single point with band energies, 13 runs (12 atoms, 120 k-points): from 8 s (bands at 52 k-points) to 4.4 min (bands at 1,656 k-points) on 16 vCPUs, summing to 14 min.", "BoltzTraP2, band interpolation and Boltzmann transport, 5 runs (12 atoms): from 2 s (7 bands, 120 irreducible k-points) to 21 s (8 bands, 1,820 irreducible k-points) on 4 vCPUs (AMD EPYC), summing to 37 s.", "BoltzTraP2, band interpolation and Boltzmann transport (12 atoms, 8 bands, 4,969 irreducible k-points): 76 s on 32 vCPUs (AMD EPYC).", "Together these used 4.5 vCPU-hours."]}}